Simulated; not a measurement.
{"formula": "SrHgSiS4", "space_group": "Ama2", "property": "orbital make-up of the electronic states", "method": {"name": "r²SCAN+rVV10, with Löwdin's projections of the states", "program": "our DFT code", "known_error": "In our tests on 61 crystals, our DFT code and VASP agreed within 0.05 eV on a centre and 1 point on a share nine times in ten, but another choice of orbitals often changes a share by 10 to 60% of itself, and typically moves a centre by 0.1 eV, or by 0.3 for an early metal's d and 0.7 for a metal's p."}, "notes": ["Our DFT code projects the states on free atoms' orbitals, made orthogonal by Löwdin's method, and our own script averages over energy, so counts and shares are approximate.", "A shell's centre is the mean energy of the middle 80% of its filled states, over all its element's atoms, and its marks are the means around their 10% and 90% points. Its count includes its share of the bonds, so a formally empty shell has one too.", "Energies are from the valence-band top, and states are counted down to −17 eV. A shell may have gaps between its marks, so its centre is a mean and needn't be a level. Weight in a distant band can pull a mark far out, and the centre too.", "The shares of the highest filled and the lowest empty state are means over any states that are degenerate with them. Those within 0.3 eV can differ, since a flatter band nearby can outweigh that state.", "The empty d shell of Sr is projected on for the shares, and not for the counts.", "The d shell of Sr is wide enough to take in part of the neighbours' states, so its weight in the filled states can be too high.", "These states are calculated without spin–orbit coupling, which would split Hg 5d.", "The remaining notes are on the crystal's structure and ground state.", "The gap in r²SCAN+rVV10 is typically 20 to 30% too narrow, by our tests."], "caution": "Some of these results are doubtful; see the notes after them.", "structure": {"cell": {"a": 10.273, "b": 10.185, "c": 6.376}, "sites": [["Sr", "4a", 0, 0, 0], ["Hg", "4b", 0.25, 0.1717, 0.4449], ["Si", "4b", 0.25, 0.2846, 0.9836], ["S", "4b", 0.25, 0.1023, 0.8097], ["S", "4b", 0.25, 0.4338, 0.7549], ["S", "8c", 0.0828, 0.2776, 0.1825]], "relaxed_in": "r²SCAN+rVV10", "starting_structure": "a calculated one, made by putting other elements into a structure from the Materials Project or the Crystallography Open Database and relaxing it with the learned potential PET-OMat"}, "values": {"filled_shells": {"Hg 5d": {"electrons_per_atom": 9.9, "centre_eV": -6.36, "lower_mark_eV": -7.0, "upper_mark_eV": -4.9}, "Si 3p": {"electrons_per_atom": 2.2, "centre_eV": null, "lower_mark_eV": null, "upper_mark_eV": -3.0}, "S 3p": {"electrons_per_atom": 4.9, "centre_eV": -2.43, "lower_mark_eV": -5.6, "upper_mark_eV": -0.7}}, "shares_within_0.3_eV_of_the_valence_band_top_percent": {"S 3p": 88, "Hg 5d": 7, "Sr 4d": 2, "Si 3p": 1, "the rest": 3}, "shares_within_0.3_eV_of_the_conduction_band_bottom_percent": {"S 3p": 33, "Sr 4d": 5, "Si 3p": 4, "Hg 5d": 1, "the rest": 57}, "shares_of_the_highest_filled_state_percent": {"S 3p": 89, "Hg 5d": 7, "Sr 4d": 1, "the rest": 2}, "shares_of_the_lowest_empty_state_percent": {"S 3p": 29, "Si 3p": 7, "Sr 4d": 6, "Hg 5d": 1, "the rest": 58}}, "ground_state": {"method": "r²SCAN+rVV10", "program": "our DFT code", "energy_above_hull_meV_per_atom": 0, "magnetic_order": "none"}, "notes_on_the_results": {"notes": ["Part of Si 3p lies far down, among the s bands, which pull its lower mark down to −12.7 eV, and can pull its centre too, which comes out at −7.15 eV, so neither is given as a value.", "The rest of the states lies in shells that aren't named, such as most elements' outer s, or in no orbital, as between the atoms. At the conduction-band bottom it is so large that the named shells are a poor description. Most metals' empty p shells aren't projected on, so their neighbours' counts and shares take in part of that weight."]}, "run_times": {"this_property": ["Our DFT code, r²SCAN+rVV10 single point with density of states, 2 runs (14 atoms, 75 k-points, 600-point k-mesh for the density of states): 58 to 66 s each on 16 vCPUs (Intel Xeon).", "Of these, the runs added for the analysis of the shells (methods run: r²SCAN+rVV10) used 18 vCPU-minutes.", "Of these, the runs added for the analysis of the band edges (methods run: r²SCAN+rVV10) used 15 vCPU-minutes.", "A calculation may also rest on runs that weren't added for it."]}}